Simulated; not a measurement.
{"formula": "Rb2LiGaF6", "space_group": "R-3m", "property": "orbital make-up of the electronic states", "method": {"name": "r²SCAN, with Löwdin's projections of the states", "program": "our DFT code", "known_error": "In our tests on 61 crystals, our DFT code and VASP agreed within 0.05 eV on a centre and 1 point on a share nine times in ten, but another choice of orbitals often changes a share by 10 to 60% of itself, and typically moves a centre by 0.1 eV, or by 0.3 for an early metal's d and 0.7 for a metal's p."}, "notes": ["Our DFT code projects the states on free atoms' orbitals, made orthogonal by Löwdin's method, and our own script averages over energy, so counts and shares are approximate.", "A shell's centre is the mean energy of the middle 80% of its filled states, over all its element's atoms, and its marks are the means around their 10% and 90% points. Its count includes its share of the bonds, so a formally empty shell has one too.", "What a shell has below the lowest energy that is counted, as in the 2s bands of N, O and F, is left out, so its count can be short.", "Energies are from the valence-band top, and states are counted down to −12 eV, or −17 for Rb 4p and Ga 4s. A shell may have gaps between its marks, so its centre is a mean and needn't be a level. Weight in a distant band can pull a mark far out, and the centre too.", "The shares of the highest filled and the lowest empty state are means over any states that are degenerate with them. Those within 0.3 eV can differ, since a flatter band nearby can outweigh that state.", "These states are calculated without spin–orbit coupling, which would split Rb 4p.", "The remaining notes are on the crystal's structure and ground state.", "The gap of a halide in r²SCAN is typically 25 to 35% too narrow, by our tests."], "caution": "Some of these results are doubtful; see the notes after them.", "structure": {"cell": {"a": 5.839, "c": 28.397}, "sites": [["Rb", "6c", 0, 0, 0.1275], ["Rb", "6c", 0, 0, 0.2833], ["Li", "6c", 0, 0, 0.4039], ["Ga", "3a", 0, 0, 0], ["Ga", "3b", 0, 0, 0.5], ["F", "18h", 0.1481, 0.8519, 0.4593], ["F", "18h", 0.1559, 0.8441, 0.0381]], "relaxed_in": "r²SCAN", "starting_structure": "a measured one from the Crystallography Open Database"}, "values": {"filled_shells": {"Rb 4p": {"electrons_per_atom": 6.0, "centre_eV": -6.36, "lower_mark_eV": -6.5, "upper_mark_eV": -5.8}, "Ga 4s": {"electrons_per_atom": 0.4, "centre_eV": -4.43, "lower_mark_eV": -4.7, "upper_mark_eV": -4.2}, "Ga 4p": {"electrons_per_atom": 0.6, "centre_eV": -2.59, "lower_mark_eV": -4.7, "upper_mark_eV": -1.9}, "F 2p": {"electrons_per_atom": 5.7, "centre_eV": -1.07, "lower_mark_eV": -3.1, "upper_mark_eV": -0.2}}, "shares_within_0.3_eV_of_the_valence_band_top_percent": {"F 2p": 99, "the rest": 1}, "shares_within_0.3_eV_of_the_conduction_band_bottom_percent": {"Ga 4s": 22, "F 2p": 9, "the rest": 69}, "shares_of_the_highest_filled_state_percent": {"F 2p": 100}, "shares_of_the_lowest_empty_state_percent": {"Ga 4s": 19, "F 2p": 7, "the rest": 73}}, "ground_state": {"method": "r²SCAN", "program": "our DFT code", "energy_above_hull_meV_per_atom": 0, "magnetic_order": "none"}, "notes_on_the_results": {"notes": ["The highest energy at which Rb 4p holds most of the states is −6.09 eV, and the next band begins 1.35 eV above that.", "The rest of the states lies in shells that aren't named, such as most elements' outer s, or in no orbital, as between the atoms. At the conduction-band bottom it is so large that the named shells are a poor description. Most metals' empty p shells aren't projected on, so their neighbours' counts and shares take in part of that weight."]}, "run_times": {"this_property": ["Our DFT code, r²SCAN single point with density of states (20 atoms, 5×5×5 k-mesh, 11×11×11 k-mesh for the density of states): 23 s on 16 vCPUs (AMD EPYC)."]}}